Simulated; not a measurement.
{"formula": "CaSnS3", "space_group": "P2_1/c", "property": "Mössbauer parameters", "of": {"nucleus": "119Sn"}, "method": {"name": "r²SCAN+rVV10", "program": "dft", "known_error": "In our tests its isomer shifts missed 27 measured ones by 0.12 mm/s on average, and its splittings were typically a quarter off, and too large for tin(II)."}, "notes": ["The parameters are for atoms at rest. Velocities are for the γ ray of 23.87 keV. The splitting has the sign of eQVzz, for the excited level's tabulated quadrupole moment Q of −132 mb (Stone, IAEA, INDC(NDS)-0833, 2021).", "The isomer shift is against CaSnO₃ or SnO₂, from the density at the nucleus by a straight line that is fitted to the measured shifts of 27 sites. How well it ranks similar crystals hasn't been tested.", "Spin–orbit coupling is left out, which can move the gradients at and beside Sn. In our tests it moved some heavy elements' by next to nothing, and Bi's in Bi₂Se₃ by over half.", "Where the asymmetry is near 1, the signs and Vzz's axis say little.", "The remaining notes are on the crystal's structure and ground state.", "The gap in r²SCAN+rVV10 is typically 20 to 30% too narrow, by our tests."], "caution": "The crystal's structure or ground state is in some doubt; see the notes after the results.", "structure": {"cell": {"a": 7.243, "b": 9.998, "c": 7.241, "beta": 101.19}, "sites": [["Ca", "4e", 0.1019, 0.1062, 0.2632], ["Sn", "4e", 0.3596, 0.6926, 0.5101], ["S", "4e", 0.0933, 0.66, 0.9346], ["S", "4e", 0.2253, 0.0179, 0.937], ["S", "4e", 0.4303, 0.2189, 0.6861]], "relaxed_in": "r²SCAN+rVV10", "starting_structure": "a calculated one from the Alexandria database"}, "values": {"sites": {"Sn": {"isomer_shift_mm_per_s": 1.33, "quadrupole_splitting_mm_per_s": 0.8, "Vzz_1e21_V_per_m2": -8.55, "asymmetry": 0.88, "Vzz_axis": "towards a neighbouring S"}}}, "ground_state": {"method": "r²SCAN+rVV10", "program": "dft", "energy_above_hull_meV_per_atom": 106, "magnetic_order": "none"}, "notes_on_the_results": {"notes": ["By Löwdin's projections, Sn's valence shell holds 1.16 s and 1.98 p electrons, of which the p orbital along the axis of Vzz holds 0.67 electrons, and the two across it 0.65 each on average. These counts move charge from anions to cations, so they compare only between sites with like neighbours, and to about 0.03 electron. In our tests an imbalance of under 0.2 electron followed the gradient poorly. In a few test crystals an s electron was worth about +3.6 mm/s of shift, and a p electron −0.4.", "The remaining notes are on the crystal's structure and ground state.", "Another structure of this formula, one from the Materials Project in space group Pnma, lies 58 meV per atom below the crystal."]}, "run_times": {"this_property": ["r²SCAN+rVV10 single point with electric field gradients (20 atoms, 90 k-points): 12 s on 16 vCPUs (Intel Xeon).", "r²SCAN+rVV10 single point (20 atoms, 90 k-points): 22 s on 16 vCPUs (Intel Xeon).", "Together these used 9.1 vCPU-minutes."]}}